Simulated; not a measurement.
{"formula": "Y3Sc2S7", "space_group": "C2/m", "property": "plasma frequency and Fermi velocity", "method": {"name": "r²SCAN", "program": "The DFT code and BoltzTraP2 26.3.1", "known_error": "In our tests on 28 metals, its plasma frequencies missed the measured ones by 13% in the median and were mostly too high, most of all in the magnets Fe and FeSn, at 1.7 and 2.6 times the measured."}, "notes": ["BoltzTraP2 interpolated the bands from 659 irreducible k-points. The sums over the Fermi surface are at 300 K, without spin–orbit coupling. The plasma frequency is Drude's, unscreened. All electrons are taken to have one mean free path λ, which isn't calculated. Correlations that make electrons heavier are left out."], "caution": "The crystal's structure or ground state is in some doubt; see the notes after the results.", "structure": {"cell": {"a": 12.417, "b": 3.74, "c": 11.381, "beta": 105.16}, "sites": [["Y", "2a", 0, 0, 0], ["Y", "4i", 0.3037, 0, 0.2013], ["Sc", "4i", 0.1109, 0, 0.4292], ["S", "2d", 0, 0.5, 0.5], ["S", "4i", 0.0328, 0, 0.7764], ["S", "4i", 0.2638, 0, 0.6375], ["S", "4i", 0.338, 0, 0.9459]], "relaxed_in": "r²SCAN", "starting_structure": "a calculated one from the Open Quantum Materials Database"}, "values": {"plasma_frequency_eV": 2.02, "rms_fermi_velocity_1e5_m_per_s": 5.35, "resistivity_times_mean_free_path_1e-16_ohm_m2": 65.0, "lowest_plasma_frequency_eV": 0.73, "highest_plasma_frequency_eV": 3.1, "resistivity_times_mean_free_path_along_best_axis_1e-16_ohm_m2": 28.4, "resistivity_times_mean_free_path_along_worst_axis_1e-16_ohm_m2": 463}, "ground_state": {"method": "r²SCAN", "program": "dft", "energy_above_hull_meV_per_atom": 13, "magnetic_order": "none"}, "notes_on_the_results": {"notes": ["The plasma frequency is 3.10 eV along b, 1.45 at 4° from a and 0.73 at 4° from the normal to the ab plane, with a root mean square of 2.02. On their own k-mesh, these sums have 0.12 states per eV and atom at the Fermi level.", "The resistivity times λ is 28.4 × 10⁻¹⁶ Ω m² along b, 114 at 3° from a and 463 at 3° from the normal to the ab plane, with a harmonic mean of 65.0.", "The remaining notes are on the crystal's structure and ground state.", "Another structure of this formula, one built by analogy with a form of Ho₃Sc₂S₇, in space group Cm, lies 7 meV per atom below the crystal."]}, "run_times": {"this_property": ["r²SCAN single point with band energies, 5 runs (12 atoms, 225 k-points): from 6 s (bands at 96 k-points) to 21 s (bands at 659 k-points) on 16 vCPUs (AMD EPYC), summing to 57 s.", "BoltzTraP2, band interpolation and Boltzmann transport, 3 runs (12 atoms, 3 bands): from 3 s (96 irreducible k-points) to 5 s (659 irreducible k-points) on 4 vCPUs (Intel Xeon), summing to 11 s.", "Together these used 16 vCPU-minutes."]}}